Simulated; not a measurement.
{"formula": "Pt2AuIn", "space_group": "I4/mmm", "property": "electric field gradients and quadrupole couplings", "method": {"name": "r²SCAN", "program": "dft", "known_error": "These runs use's own PAW data, which differ from the ground state's."}, "notes": ["The gradients are for atoms at rest. Vzz is the tensor's principal value of largest size. A coupling is the size of eQVzz/h, for the isotope's tabulated quadrupole moment Q (Stone, IAEA, INDC(NDS)-0833, 2021).", "Spin–orbit coupling is left out, which can move the gradients at and beside Pt, Au and In. In our tests it moved some heavy elements' by next to nothing, and Bi's in Bi₂Se₃ by over half.", "We haven't compared a gradient at Pt with measurement, so the known error doesn't cover it."], "caution": "Some of these results are doubtful; see the notes after them.", "values": {"sites": {"Pt": {"Vzz_1e21_V_per_m2": 12.7, "asymmetry": 0.0}, "Au": {"Vzz_1e21_V_per_m2": -11.8, "asymmetry": 0.0, "Vzz_axis": "along c", "isotope": "197Au", "quadrupole_coupling_size_MHz": 156, "highest_NQR_line_MHz": 77.8}, "In": {"Vzz_1e21_V_per_m2": -5.19, "asymmetry": 0.0, "isotope": "115In", "quadrupole_coupling_size_MHz": 96.9, "highest_NQR_line_MHz": 16.2}}}, "structure": {"cell": {"a": 4.168, "c": 7.751}, "sites": [["Pt", "4d", 0, 0.5, 0.25], ["Au", "2a", 0, 0, 0], ["In", "2b", 0, 0, 0.5]], "relaxed_in": "r²SCAN", "starting_structure": "a calculated one from the Alexandria database"}, "ground_state": {"method": "r²SCAN", "program": "dft", "energy_above_hull_meV_per_atom": 40, "magnetic_order": "none"}, "notes_on_the_results": {"notes": ["By Löwdin's projections in the DFT code, Au's d orbitals hold 9.68 electrons, and dxy + dx²−y² − (dxz + dyz)/2 − dz² is −0.01, with z along the axis of Vzz. These counts move charge from anions to cations, so they compare only between sites with like neighbours, and to about 0.03 electron. A positive imbalance makes Vzz more positive, but uneven p orbitals, which aren't counted, often outweigh it.", "The gradient at Pt is what is left of large parts that cancel.", "The gradient at Au is less sure than the known error says. Those of linear gold(I) were 11 to 38% too small, and those of square-planar gold(III) up to 1.9 mm/s off, most of all where the measured one is near zero.", "At Pt and In, a coarser mesh of k-points may change the gradient by up to a quarter, or by 0.04 × 10²¹ V/m² where it is small.", "The remaining notes are on the crystal's structure and ground state.", "Another structure of this formula, one built by analogy with a form of Pt₂CuIn, in space group P4/mmm, lies 28 meV per atom below the crystal."]}, "run_times": {"this_property": ["r²SCAN single point with electric field gradients (4 atoms, 16,000 k-points): 43 s on 4 vCPUs (Intel Xeon).", "r²SCAN single point with electric field gradients on a coarser k-mesh as a check (4 atoms, 6,400 k-points): 28 s on 4 vCPUs (Intel Xeon).", "r²SCAN single point (4 atoms, 3,456 k-points): 23 s on 4 vCPUs (AMD EPYC).", "Together these used 6.3 vCPU-minutes."]}}